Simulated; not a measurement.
{"material": "P6₃/mmc ZrNi₃(10-10) on P6₃/mmc PtSn(10-10)", "family": "joints between two conductors", "design": {"substrate": "PtSn", "film": "ZrNi3", "fit": 1}, "method": "One abrupt interface between two stoichiometric slabs in vacuum, at 0 K, with the film strained to the substrate. Indices are on the axes of each space group's standard setting. Each crystal was relaxed beforehand in r²SCAN+rVV10 in VASP. The learned potential PET-MAD ranked its faces and endings, and with D3 chose the arrangement, and but for magnetic metals and some other magnets set the film's thinning and inner displacements and each slab's far face, which DFT holds as they are. r²SCAN+rVV10 in our DFT code (PAW, 480 eV, dipole correction) relaxed up to 6 Å on each side of the interface, and the same atoms of each slab alone, for up to three pairs of endings. The values are those of the pair with the highest work of separation less the cost of its two cuts, which is the potential's less what the bare slabs gain in DFT.", "check_against_measurements": {"summary": "The works were compared with published values for 30 pairs. The 6 pairs of solid elements, whose values rest on estimated surface energies, were 0.27 J/m² off (root mean square), but the 24 of a metal on a carbide, nitride or boride, mostly measured as liquid drops and then raised by 28% (the median by which the solid metals' calculated surface energies exceed their liquids' measured surface tensions), were 1.3 J/m² too high on average, and their differences hardly beat predicting none (1.15 against 1.26 J/m²). The work functions of 41 faces, nearly all of elements, were 0.31 eV off, and 0.11 eV too low on average. Works between other compounds, and the distance, are unchecked. About a fifth of the library was added after this comparison: most of its magnets, ordered alloys and semimetals, every crystal of over 24 atoms, and those with Pr, Nd or a noble gas.", "properties": {"work of separation": {"bar": "missed, with an error in a change of 1.18 J/m², against a bar of 0.45 and 1.44 for predicting no change", "least_change_taken_as_resolved": "1.45 J/m²"}, "contact potential": {"bar": "missed, with an error in a change of 0.41 eV, against a bar of 0.30 and 0.82 for predicting no change", "least_change_taken_as_resolved": "0.45 eV"}}}, "warnings": ["Nothing tests how far the two crystals would react in time, or whether this interface could be grown. Other faces, endings or oxygen contents can give very different values."], "substrate": {"formula": "PtSn", "space_group": "P6_3/mmc", "lattice_lengths_A": [4.128, 4.128, 5.466], "face": "(10-10)", "cells_in_the_ending": 1, "outer_planes_before_relaxing": "Sn, Pt₂ at 1.2 Å, Sn at 2.4 Å", "on_the_relaxed_bare_face": "each element's outermost atom lies at a depth of 0.0 Å for Sn and 1.1 Å for Pt", "bare_work_function_eV": 4.53}, "film": {"formula": "ZrNi3", "space_group": "P6_3/mmc", "lattice_lengths_A": [5.248, 5.248, 4.263], "face": "(10-10)", "cells_in_the_ending": 1, "outer_planes_before_relaxing": "ZrNi, Ni₂ at 0.8 Å, Ni₂ at 2.2 Å, ZrNi at 3.0 Å", "on_the_relaxed_bare_face": "each element's outermost atom lies at a depth of 0.0 Å for Zr and 0.2 Å for Ni", "note": "The lattice lengths are the unstrained crystal's, and the bare levels the strained film's.", "bare_work_function_eV": 3.94}, "fit": "1 cell of ZrNi₃(10-10) on 1 of PtSn(10-10), with [0001] along [1-210], in 22.6 Å² and 40 atoms; the film is strained by +4.2% and −3.2% in the plane and −0.1% along its normal", "values": {"work_of_separation_J_per_m2": 3.5, "shortest_distance_across_A": 2.59, "contact_potential_eV": -0.59}, "standard_errors": {}, "definitions": {"work_of_separation_J_per_m2": "The energy to part the interface into two relaxed slabs, with the film still strained.", "shortest_distance_across_A": "The shortest distance between an atom of the substrate and one of the film.", "contact_potential_eV": "The film's work function less the substrate's, on the bare faces that join."}, "search": ["the learned potential PET-MAD, with D3's dispersion, relaxed 32 placings of 2 pairs of endings, and has a work of separation of 3.64 J/m² for this one", "PtSn ends, before relaxing and in one cell of its face, in Sn, Pt₂ at 1.2 Å, Sn at 2.4 Å", "ZrNi₃ ends, before relaxing and in one cell of its face, in ZrNi, Ni₂ at 0.8 Å, Ni₂ at 2.2 Å, ZrNi at 3.0 Å"], "other_endings": ["in the same DFT with ZrNi₃ ending in Ni₂, ZrNi at 0.8 Å, ZrNi at 2.4 Å, which ranks 0.67 J/m² behind: contact potential +0.34 eV and work of separation 2.94 J/m², with a bare work function of 4.87 eV for ZrNi₃ and Ni–Sn nearest across (its joined cell's furthest atom, of Sn, moved 0.30 Å)"], "bonding": "shortest distance across 2.59 Å (Ni–Sn, the film's atom first); contacts within 1.17 times their covalent radii and 0.7 Å of both atoms' shortest: Ni–Sn 17.7 per nm² at 2.59–2.62 Å, Zr–Pt 8.9 per nm² at 2.86–2.87 Å, Ni–Pt 8.9 per nm² at 3.00 Å", "structure": {"cell_A": [[4.128, 0.0, 0.0], [0.0, 5.466, 0.0], [0.0, 0.0, 40.32]], "symbols": "Sn Pt Pt Sn Sn Pt Pt Sn Sn Pt Pt Sn Sn Pt Pt Sn Zr Ni Ni Ni Ni Ni Ni Zr Zr Ni Ni Ni Ni Ni Ni Zr Zr Ni Ni Ni Ni Ni Ni Zr", "substrate_atoms": 16, "positions_from_the_learned_potential_A": [[4.13, 1.37, 7.05], [2.06, 5.45, 8.11], [2.06, 2.76, 8.1], [4.13, 4.1, 9.24], [2.07, 1.37, 10.44], [4.13, 5.47, 11.62], [4.13, 2.73, 11.62], [2.06, 4.1, 12.79], [0.0, 1.37, 13.99], [2.06, 0.0, 15.16], [2.06, 2.73, 15.16], [4.13, 4.1, 16.32], [2.06, 1.37, 17.53], [4.13, 0.01, 18.71], [4.13, 2.72, 18.72], [2.06, 4.1, 19.82], [2.06, 1.36, 33.27], [2.06, 4.09, 33.18], [4.13, 5.31, 32.6], [4.13, 2.88, 32.6], [2.06, 2.84, 31.15], [2.06, 5.35, 31.14], [4.12, 4.09, 30.44], [4.13, 1.36, 30.42], [2.06, 4.09, 28.8], [2.06, 1.36, 28.75], [4.12, 2.59, 28.05], [4.12, 0.13, 28.05], [2.06, 0.13, 26.63], [2.06, 2.59, 26.63], [4.12, 1.36, 25.93], [4.12, 4.09, 25.86], [2.06, 1.36, 24.28], [2.06, 4.09, 24.23], [4.12, 5.33, 23.5], [4.12, 2.85, 23.5], [2.06, 2.83, 22.12], [2.06, 5.35, 22.12], [4.12, 4.09, 21.38], [4.12, 1.36, 21.25]], "relaxed_positions_A": [[4.13, 1.37, 7.05], [2.06, 5.45, 8.11], [2.06, 2.76, 8.1], [4.13, 4.1, 9.24], [2.07, 1.37, 10.44], [4.13, 5.47, 11.62], [4.13, 2.73, 11.62], [2.06, 4.1, 12.79], [0.0, 1.37, 13.99], [2.06, 0.01, 15.17], [2.06, 2.72, 15.17], [4.13, 4.1, 16.33], [2.06, 1.37, 17.56], [4.13, 0.0, 18.72], [4.13, 2.73, 18.72], [2.06, 4.1, 19.83], [2.06, 1.36, 33.26], [2.06, 4.09, 33.17], [4.13, 5.31, 32.59], [4.13, 2.88, 32.59], [2.06, 2.84, 31.13], [2.06, 5.35, 31.13], [4.13, 4.09, 30.43], [4.13, 1.36, 30.41], [2.06, 4.09, 28.79], [2.06, 1.36, 28.74], [4.12, 2.59, 28.04], [4.12, 0.13, 28.04], [2.06, 0.13, 26.62], [2.06, 2.59, 26.62], [4.12, 1.36, 25.93], [4.12, 4.09, 25.85], [2.06, 1.36, 24.28], [2.06, 4.09, 24.23], [4.12, 5.34, 23.49], [4.12, 2.85, 23.49], [2.06, 2.84, 22.13], [2.06, 5.35, 22.13], [4.13, 4.09, 21.39], [4.12, 1.36, 21.24]], "largest_force_eV_per_A": 0.032}, "run_times": ["structure search with the learned potential PET-MAD and D3 (40 atoms): 133 s on 16 vCPUs (AMD EPYC).", "r²SCAN+rVV10 relaxation of a slab in our DFT code, 5 runs (16 to 40 atoms): 33 to 80 s each on 16 vCPUs (AMD EPYC, Intel Xeon).", "r²SCAN+rVV10 single point of a slab in our DFT code, 5 runs (16 to 40 atoms): 26 to 90 s each on 16 vCPUs (AMD EPYC, Intel Xeon)."]}